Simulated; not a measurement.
{"material": "amorphous Ge₁₈Te₈₂", "nominal_atomic_percent": {"Ge": 18.0, "Te": 82.0}, "how_its_cells_were_made": "A learned potential (a NEP) cooled 6 melts of about 100 atoms (starting temperature 1200 K) at 0.7 K/ps, under 0.3 GPa, and another, PET-MAD, annealed them. VASP, in r²SCAN+rVV10 without spin, then relaxed each glass's atoms and volume at 0 K. The melts were cooled under a load, which was chosen to bring six trial glasses near their measured densities. So fast a quench leaves more disorder than a real glass has, and the composition may really crystallise or unmix.", "cell": "Number 4 of 6. One cell's values scatter about the glass's.", "atoms_in_the_cell": {"Ge": 18, "Te": 82}, "structure": {"method": "A learned potential's quench, last relaxed in r²SCAN+rVV10 by our DFT code.", "cubic_cell_side_angstrom": 15.356, "positions_angstrom": {"Ge": [[5.04, 15.04, 7.97], [4.3, 8.61, 1.36], [10.65, 5.14, 12.74], [2.34, 13.19, 9.73], [4.08, 5.72, 6.45], [13.91, 9.61, 5.27], [1.29, 5.0, 12.55], [10.33, 2.09, 3.37], [8.6, 15.31, 6.62], [12.14, 10.55, 1.13], [8.66, 0.47, 13.87], [0.79, 6.92, 8.9], [10.48, 6.04, 5.14], [9.8, 10.3, 3.98], [11.8, 13.39, 7.98], [1.72, 14.45, 6.07], [0.36, 3.37, 10.99], [6.47, 8.81, 8.7]], "Te": [[10.22, 14.52, 10.81], [5.74, 13.07, 6.32], [9.83, 8.03, 9.54], [6.61, 10.28, 10.83], [12.89, 11.94, 14.43], [9.0, 7.2, 13.04], [8.44, 12.3, 14.69], [6.91, 14.93, 4.68], [6.45, 6.15, 12.69], [13.34, 2.78, 11.67], [11.77, 4.35, 3.43], [1.75, 10.06, 4.22], [13.37, 7.15, 8.41], [4.26, 10.47, 3.25], [7.67, 2.78, 13.13], [12.86, 4.18, 7.82], [4.68, 14.14, 10.36], [15.01, 0.82, 13.95], [13.08, 13.02, 5.73], [11.56, 0.43, 1.72], [9.98, 7.93, 2.86], [10.23, 4.95, 7.62], [14.67, 13.94, 12.38], [9.56, 3.35, 11.21], [8.6, 8.99, 7.16], [1.5, 5.83, 3.18], [2.18, 10.99, 11.04], [2.79, 1.0, 7.44], [5.6, 7.55, 5.44], [12.07, 8.74, 12.5], [10.44, 12.12, 2.3], [13.47, 6.97, 5.55], [4.42, 2.81, 15.0], [11.47, 10.41, 6.06], [9.18, 13.02, 7.79], [2.52, 14.17, 3.65], [9.37, 10.55, 10.64], [2.03, 11.59, 15.19], [6.02, 11.91, 0.61], [4.01, 0.17, 14.36], [2.07, 8.83, 0.05], [4.35, 9.24, 7.29], [7.48, 3.65, 6.3], [0.77, 4.23, 8.58], [11.47, 4.19, 15.07], [0.48, 12.27, 3.01], [14.13, 9.61, 2.48], [14.4, 9.99, 8.54], [0.6, 4.38, 15.01], [1.02, 7.39, 11.58], [12.15, 0.38, 9.08], [1.96, 12.2, 7.36], [8.15, 15.26, 1.04], [7.36, 10.53, 4.66], [4.08, 5.36, 9.1], [1.58, 6.48, 5.88], [10.72, 1.26, 5.88], [7.48, 13.82, 12.56], [0.41, 15.04, 10.04], [4.5, 2.58, 2.65], [6.85, 6.0, 0.24], [1.84, 3.08, 3.3], [3.89, 11.73, 13.13], [12.89, 5.99, 11.68], [4.47, 6.0, 1.69], [2.3, 1.6, 11.28], [7.96, 5.42, 4.16], [6.71, 6.25, 9.5], [1.63, 15.22, 0.35], [13.76, 2.5, 4.76], [12.62, 11.66, 9.86], [13.63, 5.84, 0.09], [6.62, 9.08, 0.28], [11.01, 8.36, 0.22], [14.65, 0.06, 6.31], [4.81, 3.31, 5.57], [14.08, 1.54, 2.16], [8.07, 2.52, 2.14], [11.18, 0.06, 13.31], [14.44, 9.86, 13.44], [3.76, 4.08, 12.23], [7.13, 1.21, 8.48]]}}, "density": {"method": "The volume that VASP's r²SCAN+rVV10 gave after the learned potential's quench.", "known_error": "It was about 4% under the measured density in 32 chalcogenide glasses and films.", "g_per_cm3": 5.4}, "thermal_conductivity": {"method": "Calculated by the harmonic theory of Allen and Feldman, in r²SCAN+rVV10 without spin, by our plane-wave PAW DFT code. That relaxed the cell's atoms again at its volume, to 0.003 eV/Å, and found its force constants by perturbation theory, at 300 eV and Γ. They were interpolated to 4×4×4 wavevectors. The long-ranged forces of the Born charges are left out in this cell, where the filled and empty levels at that k-point, which may be a defect's, lie within 0.5 eV, and the levels there are smeared by 0.05 eV. A mode's diffusivity sums its couplings to the others by the heat flux, and we gave that sum's delta function a Gaussian's standard deviation of 0.26 meV, which is four spacings of the lower half of the modes. The modes have Bose–Einstein statistics, and the structure is frozen at every temperature. Anharmonicity, the long free paths of sound waves, any electrons' heat and a film's interfaces are left out.", "known_error": "It usually reads low, and it failed its check on changes. For about 35 chalcogenide glasses and films at room temperature, it gave a median of about 0.75 of the measured value, and 0.6 to 1.15 for eight in ten. Most bulk selenides read about 0.7, as did Ge₂Sb₂Te₅, the best-measured film, while one laboratory's films and two Te-rich glasses mostly read high. It followed the changes among bulk Ge–Ga–Se glasses, but among like tellurides it did worse than assuming none. Other temperatures are unchecked, and many such glasses soften or crystallise below 600 K.", "at_300_k_w_per_m_k": 0.125, "along_x_y_and_z_at_300_k_w_per_m_k": [0.125, 0.119, 0.132], "by_temperature_w_per_m_k": {"100 K": 0.119, "150 K": 0.123, "200 K": 0.124, "250 K": 0.125, "300 K": 0.125, "400 K": 0.126, "500 K": 0.126, "600 K": 0.126}}, "run_times": ["r²SCAN+rVV10 relaxation, perturbation theory and Allen–Feldman sums in our DFT code (100 atoms): 3,345 s on 16 vCPUs (AMD EPYC)."]}